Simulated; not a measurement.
{"formula": "PbNi(SeO3)2", "space_group": "Pnma", "property": "effective masses", "method": {"name": "r²SCAN+U without spin–orbit coupling or phonons, as the bare bands' conductivity masses, averaged over each edge's carriers at 300 K", "program": "The DFT code and BoltzTraP2 26.3.1"}, "notes": ["A carrier's mass is the harmonic mean over directions.", "The distance to the next band is the least at one k-point, among the states within 0.1 eV of the edge.", "Spin–orbit coupling on its heavy atoms can change the masses markedly.", "The moments are held in their order, which a real crystal may have lost at 300 K. Another order, even of nearly the same energy, can halve or double a heavy mass.", "These masses can depend strongly on the U, and with the same U two codes differed by a quarter in one of our tests. Real carriers in such a crystal may hop as small polarons, which are left out.", "Coordinates of k are in the reciprocal axes of the conventional cell.", "The remaining notes are on the crystal's structure and ground state.", "In our tests on oxides of divalent Mn or Ni, the gap in r²SCAN with a U was mostly too narrow, by up to 1.8 eV.", "With spin–orbit coupling a gap in r²SCAN+U is usually too narrow, so it needn't be nearer the real one than the gap without.", "r²SCAN+U can choose the wrong magnetic order, or give one to a crystal that really has none."], "caution": "Some of these results are doubtful; see the notes after them.", "structure": {"cell": {"a": 12.779, "b": 5.463, "c": 7.89}, "sites": [["Pb", "4c", 0.1227, 0.25, -0.0026], ["Ni", "4c", 0.4028, 0.25, 0.7989], ["Se", "4c", 0.2074, 0.25, 0.5045], ["Se", "4c", 0.4294, 0.25, 0.2021], ["O", "4c", 0.3388, 0.25, 0.5552], ["O", "4c", 0.4877, 0.25, 0.0145], ["O", "8d", 0.0078, 0.5099, 0.8056], ["O", "8d", 0.2084, 0.0069, 0.3687]], "relaxed_in": "r²SCAN+U (U = 2.4 eV on Ni)", "starting_structure": "a measured one from the Crystallography Open Database"}, "values": {"electron_mass_mₑ": 1.9, "electron_masses_by_direction_mₑ": {"along c": 1.2, "along b": 1.5, "along a": 14}, "electron_density_of_states_mass_mₑ": 2.4, "effective_density_of_conduction_states_at_300_K_per_cm3": 9.2e+19, "conduction_bottom_at": "zone-boundary point k = (0.5, 0, 0)", "distance_to_the_next_conduction_band_of_its_spin_eV": 0.14, "hole_mass_mₑ": 7.4, "hole_masses_by_direction_mₑ": {"along a": 6.8, "along b": 7.3, "along c": 8.3}, "hole_density_of_states_mass_mₑ": 11, "effective_density_of_valence_states_at_300_K_per_cm3": 8.8e+20, "valence_top_at": "near k = (0, 0.33, 0.5)", "distance_to_the_next_valence_band_of_its_spin_eV": 0.0}, "ground_state": {"method": "r²SCAN+U", "program": "dft", "energy_above_hull_meV_per_atom": 0, "magnetic_order": "antiferromagnetic"}, "notes_on_the_results": {"notes": ["HSE06 puts the valence top at Γ, so the holes' masses may differ from these.", "The remaining notes are on the crystal's structure and ground state.", "The ground state's band edges weren't searched for again with spin–orbit coupling, so its gap with that may be too wide."], "on_the_method": {"known_error": "We have no test on magnets or on bands as narrow as its holes', whose masses depend strongly on the functional and the U, and whose real carriers often hop as small polarons."}}, "run_times": {"this_property": ["r²SCAN+U single point with band energies, 9 runs (40 atoms, 105 k-points, spin-polarised): from 43 s (bands at 2 k-points) to 5.3 min (bands at 160 k-points) on 16 vCPUs, summing to 27 min.", "BoltzTraP2, band interpolation and Boltzmann transport (40 atoms, 26 bands, 513 irreducible k-points): 26 s on 4 vCPUs (AMD EPYC).", "Together these used 7.2 vCPU-hours."]}}